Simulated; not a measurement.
{"material": "bilayer ZrTe₃", "family": "van der Waals bilayers", "design": {"layer": "ZrTe3"}, "joint": "bilayer ZrTe₃", "method": "Two layers in vacuum, at 0 K, with their atoms and lattice relaxed in r²SCAN+rVV10 (PAW, 500 eV, and 700 eV for the lattice). They are also pressed up to 1.2 Å closer and relaxed again, and the lower minimum is kept. Stiffnesses are those between the layers' centres of mass, with each plane of atoms free to move as a whole, and that for shear is the mean of two directions. The parted layers keep the joint's lattice. Where a crystal has two unlike gaps that alternate, only one is calculated. Band gaps are found on a k-mesh, where any spin–orbit shift is r²SCAN's, and any shift to HSE06 is interpolated from a mesh that may be coarser. Energies and forces have no spin–orbit coupling or dipole correction. No other stacking, magnetic order or charge-density wave is sought.", "check_against_measurements": {"summary": "Against the shear modes of few-layer graphene, hBN and 18 stacks of chalcogenides, measured by Raman scattering or pump and probe, the mean shear stiffness was 38% off in a change between two of them, and it met the check's bar only without Bi₂Te₃ (Zhao et al., 2014), which had been set aside beforehand. It was too low in every case, and by 26 to 62% in the tellurides, among them MnBi₂Te₄ (Bartram et al., 2022), the only magnet or ternary, and one crystal's softer direction was threefold off (Froehlicher et al., 2017). Against breathing modes the normal stiffness was too low in 17 of 20 crystals, and most of its error is from Bi₂Te₃ and MnBi₂Te₄, whose measurements others contradict. The gap was 0.15 Å wider on average than 26 bulk crystals' (Crystallography Open Database), or 0.08 Å without the four whose outermost atoms are pnictogens. The work of separation missed its bar, and at 0.19 J/m² off in a change did no better than predicting none.", "properties": {"shear stiffness": {"bar": "met", "least_change_taken_as_resolved": "40%"}, "normal stiffness": {"bar": "missed, with an error in a change of 76% on all 20 crystals, against a bar of 28%, and 104% for predicting no change", "least_change_taken_as_resolved": "80%"}, "gap between the layers": {"bar": "missed, with an error in a change of 0.33 Å, against a bar of 0.15, and 0.64 for predicting no change", "least_change_taken_as_resolved": "0.35 Å"}}, "failed": {"work of separation": "an error in a change of 0.19 J/m², against a bar of 0.10 and 0.19 for predicting no change"}}, "start": "The layers began as they lie in a measured crystal (the Crystallography Open Database's entry 1559502; Acta Chemica Scandinavica, 1991). Their gap began at 3.22 Å. Once relaxed, they were pressed 1.2 Å closer and relaxed again, which led to the same energy, within 0.002 J/m².", "spins": "The calculation has no spin polarisation.", "k_mesh": [14, 9], "values": {"normal_stiffness_GPa_per_nm": 53.7, "breathing_mode_per_cm": 21.1, "breathing_mode_share_of_rigid_motion": 0.98, "shear_stiffness_GPa_per_nm": 13.7, "shear_modes_per_cm": [8.0, 12.8], "gap_between_outermost_nuclei_angstrom": 3.311, "nearest_atoms": "Te–Te", "nearest_distance_angstrom": 4.15, "work_of_separation_J_per_m2": 0.376, "rigid_pull_angstrom_and_J_per_m2": [[-0.3565, 0.0567], [-0.1765, 0.0117], [0.0035, 0.0], [0.1835, 0.0091], [0.3635, 0.0305], [0.5435, 0.0583], [0.7235, 0.0887], [0.9035, 0.119], [1.0835, 0.1477]], "one_layer_as_it_lies_in_the_joint": {"method": "r²SCAN+rVV10 without spin–orbit coupling", "band_gap_eV": 0}, "bilayer": {"method": "r²SCAN+rVV10 without spin–orbit coupling", "band_gap_eV": 0}}, "structure_before_relaxing": {"lattice_angstrom": [[3.926, 0.0, 0.0], [0.0, 5.895, 0.0], [0.0, 0.0, 32.4]], "symbols": ["Zr", "Te", "Te", "Te", "Te", "Zr", "Te", "Te", "Zr", "Te", "Te", "Te", "Te", "Zr", "Te", "Te"], "positions_angstrom": [[2.944, 0.782, 9.538], [0.982, 2.162, 7.804], [2.944, 3.721, 10.644], [0.981, 5.265, 7.869], [0.981, 0.78, 11.749], [0.982, 3.719, 12.855], [2.944, 2.339, 14.589], [2.944, 5.131, 14.524], [2.944, 5.283, 19.545], [0.982, 0.768, 17.811], [2.944, 2.327, 20.651], [0.981, 3.871, 17.876], [0.981, 5.281, 21.756], [0.982, 2.325, 22.862], [2.944, 0.945, 24.596], [2.944, 3.737, 24.531]], "layer": [0, 0, 0, 0, 0, 0, 0, 0, 1, 1, 1, 1, 1, 1, 1, 1]}, "structure": {"lattice_angstrom": [[3.9526, 0.0, 0.0], [0.0, 5.9264, 0.0], [0.0, 0.0, 32.4]], "symbols": ["Zr", "Te", "Te", "Te", "Te", "Zr", "Te", "Te", "Zr", "Te", "Te", "Te", "Te", "Zr", "Te", "Te"], "positions_angstrom": [[2.964, 0.77, 9.467], [0.988, 2.153, 7.749], [2.964, 3.729, 10.597], [0.988, 5.295, 7.778], [0.988, 0.772, 11.686], [0.988, 3.731, 12.825], [2.964, 2.338, 14.543], [2.964, 5.155, 14.483], [2.964, 5.319, 19.571], [0.988, 0.786, 17.854], [2.964, 2.351, 20.71], [0.988, 3.895, 17.913], [0.988, 5.321, 21.799], [0.988, 2.353, 22.929], [2.964, 0.971, 24.647], [2.964, 3.755, 24.619]], "layer": [0, 0, 0, 0, 0, 0, 0, 0, 1, 1, 1, 1, 1, 1, 1, 1]}, "run_times": ["r²SCAN+rVV10 relaxation of the lattice in the DFT code, 2 runs (16 atoms): 193 to 290 s each on 16 vCPUs (AMD EPYC).", "r²SCAN+rVV10 relaxation, 3 runs (8 to 16 atoms): 30 to 128 s each on 16 vCPUs (AMD EPYC, Intel Xeon).", "r²SCAN+rVV10 single points, 9 runs (16 atoms): 166 to 1,139 s each on 16 vCPUs (AMD EPYC, Intel Xeon).", "r²SCAN+rVV10 band edges, 2 runs (8 to 16 atoms): 12 to 47 s each on 16 vCPUs (AMD EPYC, Intel Xeon)."]}